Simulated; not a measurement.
{"formula": "VNi3Rh", "space_group": "Cm", "property": "magnetic ground state among collinear orders", "method": {"name": "r²SCAN", "program": "dft", "known_error": "On metals of V to Ni other than oxides and halides in our tests, it told rightly whether a magnet has a net moment or is an antiferromagnet in 82 of 96, made strong magnets' net moments 14% too large on average, and gave moments to 13 of 22 that have no magnetic order. Its competing phases and elements may have used any of our builds. Put on one zero, their energies agreed within 0.13 meV per atom in nine of ten, but about one magnetic run in fifty ended in another state."}, "notes": ["The moments are spins alone, and a site's is that within a sphere whose radius is about 0.4 of its atom's shortest bond.", "A label such as Ni1 counts that element's sites, in the structure's order.", "Moments that are too large can reverse the polarisation's sign, as they do in iron.", "In our tests r²SCAN made most magnetic metals' net moments too large, a few by over half. A weak moment can be several times too large, and even a large one may not be real."], "caution": "Some of these results are doubtful; see the notes after them.", "values": {"magnetic_order": "ferromagnetic", "kind_of_order_is_decided_in_this_method": true, "net_moment_μB_per_formula_unit": 1.64, "magnetisation_T": 0.33, "site_moments_μB": {"V": -0.07, "Ni1": 0.55, "Ni2": 0.51, "Ni3": 0.5, "Rh": 0.26}, "spin_polarisation_at_fermi_level_percent": -46, "list_of_orders": [{"order": "parallel spins", "energy_meV_per_magnetic_atom": 0}, {"order": "spins opposed in none of the Ni1–Ni3 pairs at 2.48 Å, all of the Ni1–Ni2 pairs at 2.65 Å, none at 3.53 Å and none of the Ni1–Ni1 pairs at 3.56 Å (0.3 μB on Ni and 0.1 μB on Rh)", "energy_meV_per_magnetic_atom": 18.1}, {"order": "spins opposed in half of the Ni1–Ni3 pairs at 2.48 Å, all of the Ni1–Ni2 pairs at 2.65 Å, all at 3.53 Å and all of the Ni1–Ni1 pairs at 3.56 Å (0.2 μB on Ni and no moment on Rh)", "energy_meV_per_magnetic_atom": 21}]}, "structure": {"cell": {"a": 8.011, "b": 3.562, "c": 5.662, "beta": 134.02}, "sites": [["V", "2a", 0, 0, 0], ["Ni", "2a", 0.1895, 0, 0.5801], ["Ni", "2a", 0.4025, 0, 0.2051], ["Ni", "2a", 0.7939, 0, 0.3976], ["Rh", "2a", 0.5984, 0, 0.8022]], "relaxed_in": "r²SCAN", "starting_structure": "a calculated one from the Alexandria database"}, "ground_state": {"method": "r²SCAN", "program": "dft", "energy_above_hull_meV_per_atom": 65}, "notes_on_the_results": {"notes": ["By their coarse meshes of k-points, the list's energies can be several meV off.", "The polarisation is averaged over about 0.1 eV, and is negative since it favours the minority spin.", "This is the lowest state found from 34 collinear starts. The list's distances and energies, per Ni, are from rougher runs with fewer k-points, on the structure relaxed from parallel spins. With the two compared states relaxed and with the full k-points, the best other state lies 17.6 meV per Ni higher. The list leaves out further states, from +22 up."]}}